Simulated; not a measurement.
{"formula": "Ni2Pd5Pt2", "space_group": "C2/m", "property": "Bader charges", "method": {"name": "r²SCAN, with Bader's analysis of the density", "program": "our DFT code", "known_error": "In our tests on over 100 crystals, our DFT code's and VASP's mean charges of an element differed by 0.01 e in the median, and by about 0.3 e at most, in perchlorates, where our DFT code's match a calculation with all the electrons."}, "notes": ["Sites are numbered by element in the order of the structure's list, and are given only where an element's atoms differ by 0.05 e or more.", "A Bader charge is not an oxidation state: in a salt it's usually smaller, and in an alloy it also counts how the atoms share the space.", "Our own script averages the atoms' charges, and gives any maximum of the density on a bond between two like atoms of a non-metal or metalloid to those atoms.", "Electrons between the atoms, as in an electride, count as an atom's unless the density has a maximum there.", "The values leave out spin–orbit coupling.", "The remaining notes are on the crystal's structure and ground state.", "r²SCAN can give a metal moments that are too large, or that the real one lacks, and can choose the wrong order."], "values": {"mean_charges_e": {"Ni": 0.45, "Pd": -0.05, "Pt": -0.33}, "charges_of_unlike_sites_e": {"Pd1": -0.08, "Pd2": 0.0, "Pd3": -0.09}, "mean_basin_volumes_Å3": {"Ni": 10.8, "Pd": 14.6, "Pt": 16.9}}, "structure": {"cell": {"a": 8.533, "b": 3.878, "c": 8.18, "beta": 108.34}, "sites": [["Ni", "4i", 0.3345, 0, 0.7779], ["Pd", "2a", 0, 0, 0], ["Pd", "4i", 0.3309, 0, 0.4439], ["Pd", "4i", 0.3355, 0, 0.1104], ["Pt", "4i", 0.0036, 0, 0.6713]], "relaxed_in": "r²SCAN", "starting_structure": "a calculated one from the Alexandria database"}, "ground_state": {"method": "r²SCAN", "program": "our DFT code", "energy_above_hull_meV_per_atom": 46, "magnetic_order": "ferromagnetic"}, "run_times": {"this_property": ["Our DFT code, r²SCAN single point with Bader charges (9 atoms, 675 k-points, spin-polarised): 2.1 min on 16 vCPUs (AMD EPYC)."]}}